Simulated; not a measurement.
{"material": "amorphous Ge₃₉P₅Te₅₆", "family": "selector and phase-change alloys", "design": {"base": "Te", "second": "Ge", "second_percent": 39, "third": "P", "third_percent": 5, "fourth": null, "fourth_percent": 0}, "nominal_atomic_percent": {"Ge": 39.0, "P": 5.0, "Te": 56.0}, "method": "One cell of this glass, which learned potentials quenched from the melt and DFT then relaxed. One cell's values scatter about the glass's. The melts were cooled under a load, which was chosen to bring six trial glasses near their measured densities. So fast a quench leaves more disorder than a real glass has, and the composition may really crystallise or unmix. VASP then calculated the cells in r²SCAN+rVV10 at one k-point, without spin. A cell counts as relaxed if no force is over 0.15 eV/Å. A learned potential proposes how the ions follow a strain or a field, and directions in which it slides are pinned. That can leave one cell's modulus a fifth too high. The moduli are Voigt's averages, an upper bound. Neighbours are counted within 0.4 Å of the sum of their covalent radii but not across four-membered rings, and their means are over the atoms. The mean bond length averages each kind of bond's median. The formation energy is from the elements' crystals and molecules, whose runs had their own cutoff and k-meshes, with no correction. The electrons' responses are plain r²SCAN's. The spectrum is of independent electrons on a finer mesh, with the empty bands raised by HSE06's shift. Tauc's line is fitted where α is 100,000 to 400,000 per cm. The index is at 1550 nm, from that spectrum alone. The index leaves out the defects' absorption, below the Tauc gap or under 0.25 eV in r²SCAN. A nearly gapless cell's index can be a fifth from the others'.", "check_against_measurements": {"summary": "Against measurements on chalcogenide films and glasses, this method's mean error, and its root-mean-square error in a change, were: density 3% low and 4% (32 cases, and 1 with no value); Young's modulus 14% low and 20% (32 cases); index 7% high and 11% (18 cases); dielectric constant κ 4% high and 24% (8 cases, and 2 with no value); Tauc gap 22% low and 29% (27 cases). Over amorphous materials of all sorts, they were 1% high and 2% for 50 bond lengths, and 1% high and 13% for 53 coordination numbers. Between like materials the Tauc gap did no better than predicting no change. There were too few cases to judge dielectric constant κ. No formation energy or thermal conductivity was compared.", "properties": {"density": {"bar": "met", "least_change_taken_as_resolved": "10%"}, "Young's modulus": {"bar": "missed, with an error in a change of 20%, against a bar of 13% and 44% for predicting no change", "least_change_taken_as_resolved": "22%"}, "refractive index": {"bar": "missed, with an error in a change of 11%, against a bar of 3.5% and 22% for predicting no change", "least_change_taken_as_resolved": "13%"}, "mean bond length": {"bar": "missed, with an error in a change of 2.7% among films, against a bar of 2% and 22% for predicting no change", "least_change_taken_as_resolved": "4%"}, "mean coordination number": {"bar": "missed, with an error in a change of 13% (15% among films), against a bar of 10% and 69% for predicting no change", "least_change_taken_as_resolved": "17%"}}, "failed": {"Tauc gap, between like materials": "an error in a change of 29%, against a bar of 9% and 24% for predicting no change"}}, "atoms_in_the_cell": {"Ge": 39, "P": 4, "Te": 56}, "density_g_per_cm3": 5.382, "youngs_modulus_gpa": 26.249, "mean_coordination": 2.869, "mean_bond_length_angstrom": 2.679, "formation_energy_ev_per_atom": 0.068, "refractive_index": 4.881, "tauc_gap_ev": 0.315, "bulk_modulus_gpa": 20.677, "shear_modulus_gpa": 10.186, "hse06_gap_between_levels_at_gamma_ev": 0.422, "failures": ["It gave no response to a field. Its gap in r²SCAN is under 0.25 eV, which is too narrow for a finite field."], "structure_from_the_learned_potential": {"cubic_cell_side_angstrom": 14.458, "positions_angstrom": {"Ge": [[11.345, 7.726, 6.165], [0.654, 8.319, 4.212], [5.773, 9.565, 14.004], [7.422, 5.162, 11.68], [7.073, 11.362, 2.604], [0.517, 5.356, 7.747], [11.743, 12.926, 5.726], [9.196, 2.811, 2.436], [7.553, 9.061, 10.624], [7.638, 4.683, 5.612], [11.931, 1.446, 13.554], [12.798, 3.655, 0.055], [9.068, 12.202, 8.503], [3.975, 5.524, 5.952], [13.752, 11.974, 14.004], [13.004, 7.047, 13.447], [6.379, 3.704, 0.218], [1.704, 12.417, 5.293], [2.33, 4.778, 13.631], [3.886, 9.866, 3.053], [5.646, 12.228, 10.864], [10.324, 13.496, 0.456], [14.126, 4.272, 11.113], [12.301, 6.166, 2.666], [3.517, 2.005, 10.85], [9.229, 6.117, 9.092], [11.511, 1.399, 9.143], [4.327, 12.822, 5.588], [3.08, 1.535, 0.895], [3.113, 2.143, 6.806], [8.101, 0.83, 7.374], [6.555, 2.622, 6.532], [6.777, 0.052, 13.48], [2.118, 8.992, 6.202], [13.941, 9.864, 10.957], [1.99, 7.508, 0.618], [14.189, 0.532, 7.402], [2.56, 10.111, 12.115], [10.685, 10.159, 3.562]], "P": [[7.207, 6.389, 13.672], [14.334, 4.986, 13.338], [7.115, 13.158, 7.326], [7.839, 8.422, 13.054]], "Te": [[1.927, 1.934, 13.021], [4.781, 12.692, 2.875], [8.544, 0.479, 3.473], [1.211, 11.039, 7.634], [4.569, 9.919, 10.397], [12.949, 2.824, 7.374], [6.63, 6.355, 9.496], [8.87, 2.527, 14.336], [12.59, 10.211, 5.316], [6.359, 6.894, 5.962], [13.291, 1.681, 11.186], [13.898, 8.196, 1.256], [5.517, 14.077, 9.031], [10.046, 7.623, 3.693], [4.78, 3.701, 8.181], [2.14, 0.247, 8.37], [5.981, 2.974, 12.012], [12.93, 6.115, 9.801], [4.837, 1.507, 4.92], [8.666, 11.468, 4.691], [10.129, 8.599, 9.598], [5.693, 1.276, 1.205], [10.104, 1.125, 5.702], [11.506, 12.537, 12.535], [11.85, 11.997, 2.079], [7.902, 12.227, 0.226], [13.74, 0.047, 0.59], [1.134, 10.954, 3.214], [6.457, 8.863, 2.119], [4.533, 10.004, 5.76], [12.361, 13.36, 8.483], [2.07, 13.877, 1.944], [8.966, 1.38, 9.766], [2.579, 3.938, 1.816], [4.398, 13.333, 12.801], [2.774, 10.147, 0.283], [9.978, 4.958, 6.836], [2.919, 7.156, 3.229], [14.136, 14.172, 4.915], [2.117, 4.262, 10.152], [1.207, 7.967, 11.498], [2.763, 7.084, 7.873], [11.009, 5.619, 0.234], [14.047, 3.491, 2.377], [13.575, 6.272, 5.462], [1.294, 3.51, 5.645], [11.386, 3.586, 3.646], [9.972, 4.829, 11.228], [7.548, 4.735, 3.0], [8.232, 11.817, 11.106], [13.243, 9.661, 8.456], [4.812, 7.052, 13.387], [9.675, 8.959, 0.138], [8.717, 9.698, 7.413], [11.822, 9.573, 12.582], [0.884, 12.091, 11.472]]}}, "structure_relaxed_by_dft": {"cubic_cell_side_angstrom": 14.608, "positions_angstrom": {"Ge": [[11.504, 8.127, 6.219], [0.664, 8.507, 4.246], [5.782, 9.558, 14.206], [7.578, 5.248, 11.875], [7.215, 11.518, 2.616], [0.414, 5.523, 7.83], [11.868, 13.194, 5.682], [9.148, 2.902, 2.588], [7.732, 9.142, 10.803], [7.638, 4.645, 5.77], [11.822, 1.566, 13.637], [12.952, 3.635, 0.083], [9.222, 12.231, 8.484], [3.946, 5.537, 6.099], [13.892, 12.193, 14.104], [13.162, 7.064, 13.71], [6.383, 3.697, 0.138], [1.819, 12.576, 5.367], [2.289, 4.608, 13.618], [4.123, 9.833, 3.097], [5.704, 12.213, 10.965], [10.573, 13.666, 14.58], [14.209, 4.302, 11.198], [12.494, 6.141, 2.764], [3.508, 2.047, 10.938], [9.304, 6.221, 9.162], [11.502, 1.638, 9.039], [4.456, 12.898, 5.508], [2.995, 1.477, 0.92], [3.01, 2.17, 7.035], [8.042, 0.803, 7.58], [6.502, 2.564, 6.672], [6.867, 0.054, 13.645], [2.194, 9.121, 6.214], [14.162, 9.822, 11.093], [2.049, 7.548, 0.72], [14.266, 0.527, 7.537], [2.649, 10.099, 12.407], [10.943, 10.428, 3.338]], "P": [[7.362, 6.527, 13.844], [14.451, 4.962, 13.458], [7.286, 13.212, 7.335], [7.925, 8.528, 13.2]], "Te": [[1.868, 1.841, 13.128], [4.886, 12.757, 2.746], [8.456, 0.58, 3.632], [1.419, 11.155, 7.769], [4.766, 9.773, 10.83], [13.24, 2.919, 7.194], [6.72, 6.413, 9.676], [8.904, 2.561, 0.021], [12.713, 10.5, 5.306], [6.322, 6.853, 6.188], [13.23, 1.784, 11.197], [14.085, 8.224, 1.326], [5.227, 13.472, 8.702], [10.346, 7.85, 3.702], [4.754, 3.724, 8.324], [1.987, 0.473, 8.798], [6.086, 3.034, 12.086], [13.1, 6.238, 9.882], [4.663, 1.528, 5.079], [8.95, 11.665, 4.615], [10.247, 8.697, 9.599], [5.638, 1.313, 1.143], [10.003, 1.108, 5.861], [11.825, 12.525, 12.342], [12.074, 12.474, 1.882], [8.112, 12.4, 0.241], [13.719, 0.171, 0.463], [1.059, 11.208, 3.324], [6.646, 8.942, 2.215], [4.655, 10.1, 5.842], [12.262, 13.62, 8.491], [2.033, 14.043, 2.115], [8.964, 1.584, 9.888], [2.497, 3.943, 1.766], [4.532, 13.4, 12.926], [2.86, 10.198, 0.411], [10.018, 5.185, 6.84], [2.915, 7.223, 3.366], [14.509, 14.404, 5.032], [2.127, 4.353, 10.37], [1.338, 7.956, 11.726], [2.728, 7.21, 7.946], [11.191, 5.622, 0.348], [14.236, 3.49, 2.423], [13.723, 6.471, 5.581], [1.241, 3.514, 5.718], [11.422, 3.548, 3.69], [10.163, 5.067, 11.353], [7.489, 4.833, 3.187], [8.353, 11.952, 11.08], [13.651, 9.809, 8.493], [4.892, 6.958, 13.756], [9.829, 8.993, 0.07], [8.875, 9.75, 7.367], [11.998, 9.512, 12.723], [1.028, 12.032, 11.601]]}}, "run_times": ["melt and quench on a learned NEP in LAMMPS, and an anneal on PET-MAD-S 1.6, 6 runs (99 to 101 atoms): 1,018 to 1,344 s each on 4 vCPUs (AMD EPYC).", "r²SCAN+rVV10 relaxation in VASP, 6 runs (99 to 101 atoms): 855 to 1,758 s each on 16 vCPUs (AMD EPYC, Intel Xeon).", "r²SCAN response to a field in VASP, with no result, 2 runs: 81 to 95 s each on 16 vCPUs (AMD EPYC).", "r²SCAN+rVV10 elastic constants in VASP, 6 runs (99 to 101 atoms): 696 to 1,413 s each on 16 vCPUs (AMD EPYC, Intel Xeon).", "HSE06 levels in VASP, 4 runs (99 to 101 atoms): 181 to 227 s each on 16 vCPUs (AMD EPYC, Intel Xeon).", "r²SCAN optical spectrum in VASP, 4 runs (99 to 101 atoms): 650 to 889 s each on 16 vCPUs (AMD EPYC).", "r²SCAN response to a field in VASP, 2 runs (99 to 101 atoms): 2,180 to 3,049 s each on 16 vCPUs (AMD EPYC).", "r²SCAN+rVV10 force constants in VASP, 2 runs (99 to 101 atoms): 584 to 593 s each on 16 vCPUs (AMD EPYC)."]}